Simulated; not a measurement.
{"material": "amorphous Al₀.₇Ta₀.₃O₁.₅₄N₀.₁₇ on Si", "family": "amorphous insulators on silicon, germanium and other cubic channels", "design": {"channel": "Si", "host": "Al", "guest": "Ta", "share": 0.3, "nitrogen": 0.1}, "what": "one cell of amorphous Al₀.₇Ta₀.₃O₁.₅₄N₀.₁₇", "formula": "Al30Ta13N7O67", "method": "Quenched from the melt with the learned potential PET-MAD, which also gave the vibrations, and relaxed with its cell in r²SCAN (our DFT code). The gap with vibrations is from one snapshot, so its difference from the gap at rest is noisy. A gap is at Γ. It passes over one filled level for every 20 anions, and up to as many empty ones that are spread over fewer than ten atoms. The number of empty levels that are passed over is 2 in r²SCAN, 1 in HSE06, and in dielectric-dependent PBE0 0 at rest and 1 in the snapshot. So those four gaps may not all end on the same level. With no empty level passed over in each, and the same filled ones, the gaps would be 3.90, 4.92, 6.31 and 5.70 eV. Our DFT code is version 0.2.0, and VASP is version 6.6.1, in our patched build r10. PET-MAD gives forces in two ways, as the gradient of its energy and by a quicker direct prediction, which needn't agree with it. This cell was quenched with the gradient, and the glasses in the method's own check against measurements with the direct forces. The optical permittivity is from r²SCAN in VASP.", "check_against_measurements": {"summary": "This method failed its check, against internal photoemission from one group on 12 channels and photoemission from seven groups on silicon. Between channels, a change in the insulator's conduction edge over the channel's valence edge was 0.68 eV off (root mean square), where 0.5 was allowed and predicting no change gives 0.70. A change of insulator was 0.69 eV off for electrons, against 0.64, and 0.87 for holes, against 0.92. Without silica, both were about twice as far off as predicting no change. Against internal photoemission, the conduction edges of insulators other than silica lay 0.5 eV too low on silicon, on average, and 0.5 eV too high on germanium. Barriers for holes were 0.7 eV too high on average, and Al₂O₃'s and HfO₂'s on silicon 0.9 to 2.3 eV too high. Nine of the alloy channels weren't compared, SiGe among them. The channel's gap, which the barrier for electrons subtracts, is unchecked, as are the density, the permittivity and the bonds.", "properties": {}}, "caveats": ["By our own rule, a cell is partly crystallised if its cations' strongest Bragg peak is over half a perfect crystal's. Glassy ones have 0.15 to 0.4 of it, and some lie between.", "The hybrid's gaps of these glasses can miss those of real films by about 2 eV either way. Silica's is 9.9 eV against a measured 8.9 (Afanas'ev and Stesmans, 2000)."], "quench_ps": 13.8, "partly_crystallised": false, "density_g_cm3": 4.529, "optical_permittivity_zz": 3.137, "gap_ev": {"r2scan": 4.087, "hse06": 4.978, "dielectric_dependent_pbe0": 6.309, "dielectric_dependent_pbe0_with_vibrations": 6.076}, "cations": {"Al": {"anions_around": 4.133, "median_bond_angstrom": 1.796}, "Ta": {"anions_around": 5.692, "median_bond_angstrom": 1.969}}, "largest_force_left_ev_angstrom": 0.029, "structure_from_learned_potential": {"lattice_angstrom": [[11.684, 0.0, 0.0], [0.0, 11.684, 0.0], [0.0, 0.0, 11.684]], "sites_fractional": [["Al", 0.4777, 0.1664, 0.4562], ["O", 0.073, 0.1668, 0.7245], ["Al", 0.6024, 0.8337, 0.1799], ["O", 0.9858, 0.9669, 0.8757], ["O", 0.3999, 0.2188, 0.5686], ["O", 0.8574, 0.5169, 0.7718], ["O", 0.7134, 0.3882, 0.6612], ["Al", 0.4062, 0.7339, 0.2335], ["O", 0.8189, 0.6585, 0.2434], ["Al", 0.4256, 0.5571, 0.6453], ["O", 0.7704, 0.9045, 0.5281], ["O", 0.7666, 0.1862, 0.2786], ["O", 0.9164, 0.6458, 0.993], ["N", 0.6858, 0.9445, 0.2692], ["Ta", 0.5868, 0.8013, 0.8077], ["O", 0.4776, 0.3133, 0.7812], ["O", 0.2128, 0.9455, 0.7504], ["O", 0.5115, 0.5869, 0.768], ["O", 0.9097, 0.7338, 0.6765], ["O", 0.6203, 0.3669, 0.1746], ["O", 0.3376, 0.8053, 0.3469], ["O", 0.5284, 0.1373, 0.2151], ["O", 0.3305, 0.6082, 0.2961], ["O", 0.7252, 0.8057, 0.0923], ["O", 0.7207, 0.5921, 0.6041], ["Al", 0.9635, 0.9601, 0.0185], ["Ta", 0.6096, 0.4495, 0.0377], ["O", 0.9291, 0.3049, 0.7533], ["Al", 0.7009, 0.0372, 0.9366], ["Al", 0.2191, 0.0975, 0.3422], ["Ta", 0.1929, 0.1147, 0.0636], ["O", 0.6963, 0.6722, 0.8449], ["Ta", 0.5199, 0.1984, 0.8811], ["O", 0.5694, 0.0526, 0.0071], ["O", 0.6415, 0.5129, 0.3756], ["O", 0.6647, 0.426, 0.8861], ["Al", 0.6575, 0.9317, 0.4335], ["Al", 0.5379, 0.7543, 0.5279], ["O", 0.5041, 0.4419, 0.5837], ["O", 0.4706, 0.5208, 0.0205], ["O", 0.0764, 0.5809, 0.7903], ["Al", 0.4988, 0.2795, 0.1738], ["Al", 0.9582, 0.6477, 0.3207], ["O", 0.3051, 0.9253, 0.9601], ["Ta", 0.8825, 0.3962, 0.6339], ["O", 0.9906, 0.5088, 0.3546], ["N", 0.8057, 0.3556, 0.4758], ["O", 0.6828, 0.9139, 0.8541], ["Al", 0.7953, 0.9247, 0.1595], ["N", 0.4075, 0.6711, 0.5441], ["Al", 0.8067, 0.672, 0.0875], ["O", 0.5129, 0.8899, 0.4682], ["O", 0.4828, 0.7442, 0.9406], ["Al", 0.4697, 0.0324, 0.1152], ["Al", 0.6814, 0.6422, 0.3161], ["Al", 0.1657, 0.8786, 0.6207], ["Ta", 0.6925, 0.5353, 0.7626], ["Al", 0.0316, 0.6466, 0.657], ["Al", 0.3775, 0.8184, 0.0266], ["N", 0.0888, 0.7216, 0.2558], ["O", 0.348, 0.1156, 0.0846], ["Al", 0.3452, 0.962, 0.8216], ["Al", 0.6496, 0.0988, 0.2926], ["Al", 0.1965, 0.6319, 0.1861], ["O", 0.7018, 0.5681, 0.0763], ["O", 0.5598, 0.7004, 0.24], ["O", 0.6059, 0.0797, 0.4364], ["O", 0.6248, 0.78, 0.6502], ["O", 0.9235, 0.1177, 0.4533], ["O", 0.9384, 0.887, 0.1582], ["O", 0.9741, 0.296, 0.2563], ["N", 0.1474, 0.7252, 0.5885], ["O", 0.1725, 0.1404, 0.4785], ["O", 0.3057, 0.7137, 0.112], ["O", 0.1038, 0.2618, 0.0485], ["O", 0.6735, 0.1586, 0.8514], ["O", 0.3111, 0.4617, 0.6775], ["Al", 0.4082, 0.3369, 0.6526], ["O", 0.1555, 0.9683, 0.312], ["Ta", 0.282, 0.4464, 0.3088], ["Ta", 0.045, 0.1376, 0.5625], ["Ta", 0.7983, 0.7485, 0.5624], ["O", 0.3691, 0.074, 0.3806], ["O", 0.4091, 0.0973, 0.8319], ["O", 0.391, 0.3411, 0.2567], ["Ta", 0.0596, 0.2845, 0.8717], ["O", 0.2942, 0.5994, 0.8695], ["O", 0.6612, 0.7353, 0.4356], ["O", 0.0501, 0.9813, 0.6206], ["O", 0.4994, 0.2852, 0.0192], ["O", 0.4514, 0.8747, 0.7629], ["O", 0.8175, 0.0179, 0.0369], ["O", 0.1022, 0.9828, 0.0902], ["O", 0.182, 0.184, 0.2217], ["O", 0.1499, 0.1257, 0.9053], ["Al", 0.0755, 0.4486, 0.4586], ["Al", 0.0805, 0.8767, 0.2247], ["O", 0.9864, 0.4101, 0.9374], ["O", 0.897, 0.7123, 0.4461], ["Ta", 0.2635, 0.6998, 0.4689], ["N", 0.186, 0.4702, 0.1814], ["Al", 0.9578, 0.5505, 0.8883], ["O", 0.9979, 0.5119, 0.5878], ["Al", 0.3741, 0.9286, 0.4248], ["Al", 0.0902, 0.0263, 0.7903], ["Ta", 0.8765, 0.2507, 0.3703], ["Al", 0.108, 0.325, 0.1971], ["N", 0.4586, 0.88, 0.1497], ["O", 0.1682, 0.3502, 0.3729], ["O", 0.2088, 0.5391, 0.456], ["O", 0.5648, 0.2894, 0.4198], ["Al", 0.4338, 0.6046, 0.9033], ["O", 0.2782, 0.8863, 0.5269], ["O", 0.011, 0.3087, 0.5352], ["Ta", 0.6435, 0.4062, 0.49], ["Al", 0.2138, 0.509, 0.7907], ["O", 0.1811, 0.3645, 0.8252]]}, "structure_after_r2scan": {"lattice_angstrom": [[11.618, 0.099, 0.061], [0.099, 11.774, -0.143], [0.061, -0.143, 11.614]], "sites_fractional": [["Al", 0.4759, 0.1691, 0.4527], ["O", 0.0812, 0.1725, 0.7247], ["Al", 0.6014, 0.833, 0.185], ["O", 0.9807, 0.984, 0.8757], ["O", 0.3936, 0.2247, 0.5631], ["O", 0.8556, 0.5157, 0.7727], ["O", 0.712, 0.3883, 0.6587], ["Al", 0.4057, 0.7331, 0.2321], ["O", 0.8179, 0.6589, 0.2432], ["Al", 0.423, 0.5583, 0.646], ["O", 0.7649, 0.9014, 0.5341], ["O", 0.7725, 0.1781, 0.2799], ["O", 0.9152, 0.6439, 0.9929], ["N", 0.6856, 0.9417, 0.2744], ["Ta", 0.5866, 0.8015, 0.812], ["O", 0.4788, 0.3109, 0.7779], ["O", 0.2107, 0.9411, 0.756], ["O", 0.5083, 0.5841, 0.7702], ["O", 0.9065, 0.732, 0.6796], ["O", 0.6231, 0.3635, 0.1713], ["O", 0.3413, 0.803, 0.3509], ["O", 0.5348, 0.1373, 0.2151], ["O", 0.3298, 0.6088, 0.291], ["O", 0.7237, 0.8038, 0.0931], ["O", 0.7248, 0.5878, 0.6031], ["Al", 0.9612, 0.9685, 0.019], ["Ta", 0.6098, 0.4481, 0.0376], ["O", 0.9312, 0.3059, 0.7498], ["Al", 0.7, 0.0359, 0.9346], ["Al", 0.2208, 0.0941, 0.337], ["Ta", 0.1977, 0.1107, 0.0603], ["O", 0.6917, 0.6708, 0.8493], ["Ta", 0.518, 0.1966, 0.8775], ["O", 0.5646, 0.0508, 0.0011], ["O", 0.644, 0.5099, 0.3725], ["O", 0.667, 0.4265, 0.8843], ["Al", 0.6549, 0.9341, 0.4389], ["Al", 0.5358, 0.7543, 0.5296], ["O", 0.5028, 0.4426, 0.583], ["O", 0.4708, 0.5233, 0.023], ["O", 0.0747, 0.5778, 0.7907], ["Al", 0.5021, 0.277, 0.1713], ["Al", 0.9587, 0.6491, 0.3168], ["O", 0.3046, 0.9363, 0.9686], ["Ta", 0.884, 0.3965, 0.6327], ["O", 0.9913, 0.5123, 0.3516], ["N", 0.807, 0.3526, 0.4744], ["O", 0.6876, 0.9104, 0.8529], ["Al", 0.7938, 0.9222, 0.1597], ["N", 0.4064, 0.6708, 0.5456], ["Al", 0.8038, 0.6698, 0.0876], ["O", 0.5115, 0.8909, 0.4757], ["O", 0.4783, 0.7461, 0.9418], ["Al", 0.4714, 0.0333, 0.1163], ["Al", 0.6802, 0.6388, 0.315], ["Al", 0.1623, 0.8779, 0.6245], ["Ta", 0.6891, 0.5348, 0.7616], ["Al", 0.0306, 0.6453, 0.659], ["Al", 0.3747, 0.8242, 0.0305], ["N", 0.087, 0.7216, 0.2502], ["O", 0.3529, 0.1224, 0.0889], ["Al", 0.3423, 0.9658, 0.8256], ["Al", 0.6529, 0.0972, 0.2964], ["Al", 0.1977, 0.6303, 0.1818], ["O", 0.7005, 0.5655, 0.0801], ["O", 0.559, 0.7003, 0.2403], ["O", 0.6044, 0.0807, 0.4401], ["O", 0.6218, 0.7734, 0.6534], ["O", 0.9273, 0.1144, 0.4542], ["O", 0.9392, 0.8908, 0.1564], ["O", 0.9747, 0.2962, 0.2543], ["N", 0.1454, 0.7255, 0.591], ["O", 0.174, 0.1385, 0.475], ["O", 0.3044, 0.7181, 0.1115], ["O", 0.1072, 0.2594, 0.0471], ["O", 0.6728, 0.1545, 0.8484], ["O", 0.3095, 0.464, 0.6779], ["Al", 0.4076, 0.3398, 0.6515], ["O", 0.1619, 0.9644, 0.3047], ["Ta", 0.2838, 0.4488, 0.3061], ["Ta", 0.0472, 0.1406, 0.5622], ["Ta", 0.7971, 0.7464, 0.5634], ["O", 0.3709, 0.0706, 0.3786], ["O", 0.4034, 0.1002, 0.8288], ["O", 0.3941, 0.3399, 0.2573], ["Ta", 0.0655, 0.2843, 0.8727], ["O", 0.2908, 0.5995, 0.8754], ["O", 0.6596, 0.7303, 0.4377], ["O", 0.0509, 0.9866, 0.6249], ["O", 0.4996, 0.2864, 0.0163], ["O", 0.451, 0.8773, 0.7687], ["O", 0.8114, 0.0173, 0.0402], ["O", 0.1013, 0.9847, 0.0861], ["O", 0.1803, 0.1804, 0.2205], ["O", 0.1577, 0.1258, 0.9018], ["Al", 0.0749, 0.4514, 0.4546], ["Al", 0.0814, 0.8748, 0.2198], ["O", 0.9869, 0.4092, 0.9385], ["O", 0.8987, 0.7136, 0.4457], ["Ta", 0.2633, 0.701, 0.4697], ["N", 0.1895, 0.4691, 0.1768], ["Al", 0.9558, 0.5462, 0.888], ["O", 0.9978, 0.5119, 0.5863], ["Al", 0.3728, 0.9287, 0.4275], ["Al", 0.0894, 0.0319, 0.788], ["Ta", 0.882, 0.2459, 0.3698], ["Al", 0.1113, 0.3245, 0.1984], ["N", 0.458, 0.8827, 0.1531], ["O", 0.1683, 0.3528, 0.3657], ["O", 0.2096, 0.5409, 0.454], ["O", 0.5672, 0.2885, 0.4189], ["Al", 0.4313, 0.6061, 0.9077], ["O", 0.273, 0.8868, 0.5271], ["O", 0.0136, 0.3095, 0.5292], ["Ta", 0.6445, 0.4067, 0.488], ["Al", 0.2132, 0.5083, 0.7948], ["O", 0.187, 0.3647, 0.8292]]}, "run_times": ["r²SCAN and HSE06 on the channel's crystal in our DFT code (8 atoms): 26 s on 16 vCPUs (Intel Xeon).", "melt and quench of the insulator on the channel with PET-MAD, 10 runs (231 atoms): 441 to 1,601 s each on 16 vCPUs (AMD EPYC, Intel Xeon).", "r²SCAN relaxation of the stack in our DFT code, 10 runs (231 atoms): 153 to 360 s each on 16 vCPUs (AMD EPYC, Intel Xeon).", "melt, quench and vibrations of the glass with PET-MAD, on its energy's gradient, 6 runs (117 atoms): 4,032 to 4,172 s each on 4 vCPUs (AMD EPYC).", "r²SCAN relaxation of the glass in our DFT code, 6 runs (117 atoms): 102 to 242 s each on 16 vCPUs (AMD EPYC, Intel Xeon).", "levels of the glass in our DFT code, once with HSE06 and twice with dielectric-dependent PBE0, 6 runs (117 atoms): 168 to 383 s each on 16 vCPUs (AMD EPYC, Intel Xeon)."]}